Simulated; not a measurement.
{"formula": "FeCo3", "space_group": "C2/m", "property": "relaxed structure and formation energy", "method": {"name": "r²SCAN", "program": "dft", "known_error": "On magnetic metals in our tests, it missed measured formation enthalpies by 0.08 eV per atom and volumes by 2% on average. Its competing phases and elements may have used any of our builds. Put on one zero, their energies agreed within 0.13 meV per atom in nine of ten, but about one magnetic run in fifty ended in another state."}, "notes": ["A learned potential took the relaxation's first steps, and DFT finished it. No distortion of lower symmetry was looked for, except any that an order of spins or orbitals brings, so the crystal may be unstable against one.", "The hull is built from a list of measured and predicted phases of these elements, in the same method. Most of those were relaxed by a learned potential and then loosely by DFT, which in a few left the potential's cell as it was.", "In our tests the cohesive energies of 22 transition metals missed by 0.4 eV per atom on average, and a compound carries its elements' errors in proportion.", "The states at the Fermi level are averaged over about 0.1 eV.", "A label such as Co1 counts that element's sites, in the structure's order.", "The formation energy is relative to ferromagnetic bcc Fe and ferromagnetic fcc Co (lower in r²SCAN than its usual form).", "r²SCAN puts the magnetic metals Cr, Fe and Co too low in energy beside many of their compounds, so one that has been made can seem unstable, most of all where that element is among its competing phases. In our tests, the formation energies of CoSb, Co₂P, Zr₂Co, HfCo₂, FeGe, FeSi and Cr₃Si lay about 0.1 to 0.2 eV per atom above measured ones, but those of Pt's alloys with Cr or Fe (CrPt₃, FePt, FePt₃ and Fe₃Pt) lay about as far below.", "r²SCAN can give a metal moments that are too large, or that the real one lacks, and can choose the wrong order."], "values": {"formation_energy_eV_per_atom": -0.1, "energy_above_hull_meV_per_atom": 10, "cohesive_energy_eV_per_atom": 4.81, "band_gap_eV": 0.0, "states_at_fermi_level_per_eV_per_atom": 0.72, "unenhanced_sommerfeld_coefficient_mJ_per_K2_per_mol_of_atoms": 1.7, "density_g_per_cm3": 8.64, "volume_Å3_per_atom": 11.18, "magnetic_order": "ferromagnetic", "kind_of_order_is_decided_in_this_method": true, "net_moment_μB_per_formula_unit": 8.58, "dimensions_of_bonding": 3, "is_polar": false, "nearest_neighbours_Å": {"Co–Co": 2.43, "Fe–Co": 2.43}, "neighbours": {"Fe": "11 Co (8 at 2.43 to 2.44 and 3 at 2.82 to 2.83 Å) and 3 Fe at 2.81 Å", "Co1": "3 Fe (2 at 2.44 and 1 at 2.83 Å) and 11 Co (6 at 2.44 to 2.45 and 5 at 2.81 to 2.83 Å)", "Co2": "11 Co (6 at 2.43 to 2.45 and 5 at 2.81 to 2.84 Å) and 3 Fe (2 at 2.44 and 1 at 2.82 Å)", "Co3": "5 Fe (2 at 2.43, 2 at 2.44 and 1 at 2.83 Å) and 9 Co (4 at 2.44 to 2.45 and 5 at 2.81 to 2.83 Å)"}, "lowest_mixture_of_other_formulas": [{"formula": "Fe3Co4", "space_group": "I4/mmm", "share_of_atoms": 0.583, "formation_energy_eV_per_atom": -0.189, "structure_is_from": "Alexandria"}, {"formula": "Co", "share_of_atoms": 0.417}], "energy_above_that_mixture_meV_per_atom": 10}, "structure": {"cell": {"a": 8.929, "b": 2.809, "c": 7.985, "beta": 116.74}, "sites": [["Fe", "4i", 0.1249, 0, 0.1873], ["Co", "4i", 0.1256, 0, 0.6873], ["Co", "4i", 0.3741, 0, 0.5625], ["Co", "4i", 0.3762, 0, 0.0635]], "relaxed_in": "r²SCAN", "before_relaxation": {"source": "a calculated one from the Alexandria database", "space_group": "C2/m", "cell": {"a": 9.016, "b": 2.795, "c": 8.033, "beta": 117.05}, "sites": [["Fe", "4i", 0.1258, 0, 0.1872], ["Co", "4i", 0.1281, 0, 0.6859], ["Co", "4i", 0.3758, 0, 0.5677], ["Co", "4i", 0.3779, 0, 0.0634]]}}, "notes_on_the_results": {"notes": ["Another structure of this formula, one from the Materials Project in space group Pm-3m, lies 86 meV per atom above the crystal."]}, "run_times": {"relaxation_and_ground_state": ["The learned potential PET-OMat, first guess at the structure, which DFT may not use (8 atoms): 8 s on 4 vCPUs (AMD EPYC).", "r²SCAN single point, 2 runs (8 atoms): 10 s (120 k-points, spin-polarised) and 13 s (432 k-points, light settings) on 4 vCPUs (AMD EPYC).", "r²SCAN single point, 44 runs (spin-polarised): from 9 s (8 atoms, 432 k-points, light settings) to 36 s (16 atoms, 540 k-points) on 16 vCPUs (AMD EPYC), summing to 12 min.", "r²SCAN relaxation, 3 runs (spin-polarised): from 22 s (8 atoms, 480 k-points, 6 steps) to 38 s (16 atoms, 216 k-points, 7 steps) on 16 vCPUs (AMD EPYC), summing to 97 s.", "r²SCAN single point (8 atoms, 432 k-points, spin-polarised, light settings): 3.7 min on 16 vCPUs (AMD EPYC).", "r²SCAN single point with band energies, 2 runs (8 atoms, 1,080 k-points, spin-polarised): 25 s (bands at 339 k-points) and 27 s (bands at 338 k-points) on 16 vCPUs (AMD EPYC).", "Together these used 4.8 vCPU-hours."]}}